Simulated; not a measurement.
{"material": "amorphous Y₀.₈B₀.₂O₁.₀₉N₀.₂₇ on GaN", "family": "amorphous insulators on GaN and silicon carbide", "design": {"channel": "GaN", "host": "Y", "guest": "B", "share": 0.2, "nitrogen": 0.2}, "what": "one periodic stack of amorphous Y₀.₈B₀.₂O₁.₀₉N₀.₂₇ and GaN(0001), with two interfaces", "formula": "Ga120Y37B9H18N134O57", "method": "Quenched from the melt with the learned potential PET-MAD, and partly relaxed in r²SCAN with the channel's inner planes held. The barriers use this stack's line-up, HSE06 edges for the channel, and dielectric-dependent PBE0 edges for the vibrating glass. The channel is two mirrored halves, whose backs are capped with hydrogen and face each other across a gap.", "check_against_measurements": {"summary": "Barriers for holes were compared with 18 photoemission values from three groups, mostly of simple oxides on GaN. A change of insulator within one group's values was 0.63 eV off, against 1.03 eV for predicting no change, but among the metal oxides alone it was hardly better than predicting no change. Barriers for electrons failed the same check (1.6 eV off, no better than no change), and oxynitrides, the interface's own dipole and the other properties are unchecked.", "properties": {"barrier for holes": {"bar": "missed, with an error in a change of 0.63 eV, where 0.5 was allowed and predicting no change gives 1.03", "least_change_taken_as_resolved": "0.65 eV"}}, "failed": {"barrier for electrons": "an error in a change of 1.63 eV, against a bar of 0.50 and 1.60 for predicting no change"}}, "known_limit": "Against 12 measured cases on GaN and SiC, ten of this method's conduction edges were within about 0.8 eV, as often high as low. MgO's was about 3 eV too low, and that of an oxide of Al and Ti 1.5 eV too high. So a change in the barrier for electrons between insulators was no better than predicting none.", "caveats": ["By our own rule, a cell is partly crystallised if its cations' strongest Bragg peak is over half a perfect crystal's. Glassy ones have 0.15 to 0.4 of it, and some lie between.", "The hybrid's gaps of these glasses can miss those of real films by about 2 eV either way. Silica's is 9.9 eV against a measured 8.9 (Afanas'ev and Stesmans, 2000), and MgO's barriers on GaN are 2.3 eV for holes and 0.1 for electrons, against a measured 1.2 and 2.8 (Supardan and colleagues, 2019)."], "quench_ps": 13.8, "partly_crystallised": false, "strongest_bragg_peak_of_the_cations": 0.315, "barriers_ev": {"electrons": 0.957, "holes": 0.521}, "r2scan_gap_at_one_k_point_ev": 0.448, "largest_force_left_ev_angstrom": 0.341, "structure_from_learned_potential": {"lattice_angstrom": [[9.567, 5.524, 0.0], [-9.567, 5.524, 0.0], [0.0, 0.0, 46.402]], "sites_fractional": [["Ga", 0.9971, 0.4972, 0.6065], ["Ga", 0.1703, 0.8246, 0.6034], ["Ga", 0.0079, 0.9984, 0.6044], ["Ga", 0.1691, 0.3433, 0.6049], ["Ga", 0.3393, 0.6691, 0.5936], ["Ga", 0.3361, 0.1724, 0.607], ["Ga", 0.5071, 0.498, 0.6047], ["Ga", 0.6631, 0.8322, 0.603], ["Ga", 0.4988, 0.0076, 0.6057], ["Ga", 0.674, 0.3338, 0.6066], ["Ga", 0.8345, 0.669, 0.6053], ["Ga", 0.8342, 0.1557, 0.6087], ["N", 0.1646, 0.6567, 0.5893], ["N", 0.3302, 0.0022, 0.5917], ["N", 0.1714, 0.1756, 0.5921], ["N", 0.3404, 0.5009, 0.5899], ["N", 0.5001, 0.8423, 0.5891], ["N", 0.5048, 0.3304, 0.5915], ["N", 0.6674, 0.6667, 0.5903], ["N", 0.837, 0.9946, 0.5911], ["N", 0.6726, 0.1659, 0.5921], ["N", 0.8363, 0.5023, 0.5915], ["N", 0.0046, 0.8291, 0.5906], ["N", 0.9964, 0.3302, 0.5924], ["Ga", 0.1632, 0.665, 0.5471], ["Ga", 0.3333, 0.0011, 0.5492], ["Ga", 0.1678, 0.1677, 0.5494], ["Ga", 0.3341, 0.4969, 0.5473], ["Ga", 0.503, 0.8378, 0.5469], ["Ga", 0.5009, 0.332, 0.5493], ["Ga", 0.6671, 0.6664, 0.5486], ["Ga", 0.8346, 0.0005, 0.5491], ["Ga", 0.6685, 0.1673, 0.5498], ["Ga", 0.8333, 0.5001, 0.5493], ["Ga", 0.9997, 0.8324, 0.5487], ["Ga", 0.9984, 0.3324, 0.5497], ["N", 0.0, 0.5, 0.5349], ["N", 0.1667, 0.8333, 0.5349], ["N", 0.0, 0.0, 0.5349], ["N", 0.1667, 0.3333, 0.5349], ["N", 0.3333, 0.6667, 0.5349], ["N", 0.3333, 0.1667, 0.5349], ["N", 0.5, 0.5, 0.5349], ["N", 0.6667, 0.8333, 0.5349], ["N", 0.5, 0.0, 0.5349], ["N", 0.6667, 0.3333, 0.5349], ["N", 0.8333, 0.6667, 0.5349], ["N", 0.8333, 0.1667, 0.5349], ["Ga", 0.0, 0.5, 0.4927], ["Ga", 0.1667, 0.8333, 0.4927], ["Ga", 0.0, 0.0, 0.4927], ["Ga", 0.1667, 0.3333, 0.4927], ["Ga", 0.3333, 0.6667, 0.4927], ["Ga", 0.3333, 0.1667, 0.4927], ["Ga", 0.5, 0.5, 0.4927], ["Ga", 0.6667, 0.8333, 0.4927], ["Ga", 0.5, 0.0, 0.4927], ["Ga", 0.6667, 0.3333, 0.4927], ["Ga", 0.8333, 0.6667, 0.4927], ["Ga", 0.8333, 0.1667, 0.4927], ["N", 0.1667, 0.6667, 0.4789], ["N", 0.3333, 1.0, 0.4789], ["N", 0.1667, 0.1667, 0.4789], ["N", 0.3333, 0.5, 0.4789], ["N", 0.5, 0.8333, 0.4789], ["N", 0.5, 0.3333, 0.4789], ["N", 0.6667, 0.6667, 0.4789], ["N", 0.8333, 1.0, 0.4789], ["N", 0.6667, 0.1667, 0.4789], ["N", 0.8333, 0.5, 0.4789], ["N", 0.0, 0.8333, 0.4789], ["N", 1.0, 0.3333, 0.4789], ["Ga", 0.1667, 0.6667, 0.4368], ["Ga", 0.3333, 1.0, 0.4368], ["Ga", 0.1667, 0.1667, 0.4368], ["Ga", 0.3333, 0.5, 0.4368], ["Ga", 0.5, 0.8333, 0.4368], ["Ga", 0.5, 0.3333, 0.4368], ["Ga", 0.6667, 0.6667, 0.4368], ["Ga", 0.8333, 1.0, 0.4368], ["Ga", 0.6667, 0.1667, 0.4368], ["Ga", 0.8333, 0.5, 0.4368], ["Ga", 0.0, 0.8333, 0.4368], ["Ga", 1.0, 0.3333, 0.4368], ["N", 0.0, 0.5, 0.423], ["N", 0.1667, 0.8333, 0.423], ["N", 0.0, 0.0, 0.423], ["N", 0.1667, 0.3333, 0.423], ["N", 0.3333, 0.6667, 0.423], ["N", 0.3333, 0.1667, 0.423], ["N", 0.5, 0.5, 0.423], ["N", 0.6667, 0.8333, 0.423], ["N", 0.5, 0.0, 0.423], ["N", 0.6667, 0.3333, 0.423], ["N", 0.8333, 0.6667, 0.423], ["N", 0.8333, 0.1667, 0.423], ["Ga", 0.0, 0.5, 0.3808], ["Ga", 0.1667, 0.8333, 0.3808], ["Ga", 0.0, 0.0, 0.3808], ["Ga", 0.1667, 0.3333, 0.3808], ["Ga", 0.3333, 0.6667, 0.3808], ["Ga", 0.3333, 0.1667, 0.3808], ["Ga", 0.5, 0.5, 0.3808], ["Ga", 0.6667, 0.8333, 0.3808], ["Ga", 0.5, 0.0, 0.3808], ["Ga", 0.6667, 0.3333, 0.3808], ["Ga", 0.8333, 0.6667, 0.3808], ["Ga", 0.8333, 0.1667, 0.3808], ["N", 0.1667, 0.6667, 0.367], ["N", 0.3333, 1.0, 0.367], ["N", 0.1667, 0.1667, 0.367], ["N", 0.3333, 0.5, 0.367], ["N", 0.5, 0.8333, 0.367], ["N", 0.5, 0.3333, 0.367], ["N", 0.6667, 0.6667, 0.367], ["N", 0.8333, 1.0, 0.367], ["N", 0.6667, 0.1667, 0.367], ["N", 0.8333, 0.5, 0.367], ["N", 0.0, 0.8333, 0.367], ["N", 1.0, 0.3333, 0.367], ["H", 0.3333, 1.0, 0.345], ["H", 0.1667, 0.1667, 0.345], ["H", 0.3333, 0.5, 0.345], ["H", 0.5, 0.8333, 0.345], ["H", 0.6667, 0.6667, 0.345], ["H", 0.6667, 0.1667, 0.345], ["H", 0.8333, 0.5, 0.345], ["H", 0.0, 0.8333, 0.345], ["H", 1.0, 0.3333, 0.345], ["Ga", 0.9959, 0.495, 0.0002], ["Ga", 0.1719, 0.8288, 0.9954], ["Ga", 0.0028, 0.9999, 0.0011], ["Ga", 0.1587, 0.3268, 0.003], ["Ga", 0.3314, 0.6621, 0.9977], ["Ga", 0.3287, 0.1679, 0.9951], ["Ga", 0.5067, 0.5029, 0.9985], ["Ga", 0.6706, 0.8348, 0.9979], ["Ga", 0.5089, 0.0196, 0.999], ["Ga", 0.6614, 0.3274, 0.0071], ["Ga", 0.8353, 0.6676, 0.0083], ["Ga", 0.8239, 0.1608, 0.9983], ["N", 0.1662, 0.6635, 0.0124], ["N", 0.3319, 0.002, 0.0106], ["N", 0.1685, 0.1655, 0.0154], ["N", 0.3344, 0.4972, 0.012], ["N", 0.5013, 0.8372, 0.0098], ["N", 0.4957, 0.3315, 0.0124], ["N", 0.6681, 0.6696, 0.0137], ["N", 0.8334, 0.9978, 0.0131], ["N", 0.6713, 0.1698, 0.0173], ["N", 0.8297, 0.4977, 0.0146], ["N", 0.0063, 0.8317, 0.0126], ["N", 0.9923, 0.3274, 0.0137], ["Ga", 0.1674, 0.6672, 0.0553], ["Ga", 0.3331, 0.0008, 0.0545], ["Ga", 0.1678, 0.1666, 0.0567], ["Ga", 0.3332, 0.5001, 0.0556], ["Ga", 0.5001, 0.8342, 0.0548], ["Ga", 0.4968, 0.3322, 0.0563], ["Ga", 0.6648, 0.6674, 0.057], ["Ga", 0.8333, 0.0002, 0.0557], ["Ga", 0.6674, 0.1653, 0.0583], ["Ga", 0.8341, 0.4989, 0.0581], ["Ga", 0.004, 0.8359, 0.0566], ["Ga", 0.9981, 0.3316, 0.0562], ["N", 0.0, 0.5, 0.0698], ["N", 0.1667, 0.8333, 0.0698], ["N", 0.0, 0.0, 0.0698], ["N", 0.1667, 0.3333, 0.0698], ["N", 0.3333, 0.6667, 0.0698], ["N", 0.3333, 0.1667, 0.0698], ["N", 0.5, 0.5, 0.0698], ["N", 0.6667, 0.8333, 0.0698], ["N", 0.5, 0.0, 0.0698], ["N", 0.6667, 0.3333, 0.0698], ["N", 0.8333, 0.6667, 0.0698], ["N", 0.8333, 0.1667, 0.0698], ["Ga", 0.0, 0.5, 0.1119], ["Ga", 0.1667, 0.8333, 0.1119], ["Ga", 0.0, 0.0, 0.1119], ["Ga", 0.1667, 0.3333, 0.1119], ["Ga", 0.3333, 0.6667, 0.1119], ["Ga", 0.3333, 0.1667, 0.1119], ["Ga", 0.5, 0.5, 0.1119], ["Ga", 0.6667, 0.8333, 0.1119], ["Ga", 0.5, 0.0, 0.1119], ["Ga", 0.6667, 0.3333, 0.1119], ["Ga", 0.8333, 0.6667, 0.1119], ["Ga", 0.8333, 0.1667, 0.1119], ["N", 0.1667, 0.6667, 0.1257], ["N", 0.3333, 1.0, 0.1257], ["N", 0.1667, 0.1667, 0.1257], ["N", 0.3333, 0.5, 0.1257], ["N", 0.5, 0.8333, 0.1257], ["N", 0.5, 0.3333, 0.1257], ["N", 0.6667, 0.6667, 0.1257], ["N", 0.8333, 1.0, 0.1257], ["N", 0.6667, 0.1667, 0.1257], ["N", 0.8333, 0.5, 0.1257], ["N", 0.0, 0.8333, 0.1257], ["N", 1.0, 0.3333, 0.1257], ["Ga", 0.1667, 0.6667, 0.1679], ["Ga", 0.3333, 1.0, 0.1679], ["Ga", 0.1667, 0.1667, 0.1679], ["Ga", 0.3333, 0.5, 0.1679], ["Ga", 0.5, 0.8333, 0.1679], ["Ga", 0.5, 0.3333, 0.1679], ["Ga", 0.6667, 0.6667, 0.1679], ["Ga", 0.8333, 1.0, 0.1679], ["Ga", 0.6667, 0.1667, 0.1679], ["Ga", 0.8333, 0.5, 0.1679], ["Ga", 0.0, 0.8333, 0.1679], ["Ga", 1.0, 0.3333, 0.1679], ["N", 0.0, 0.5, 0.1817], ["N", 0.1667, 0.8333, 0.1817], ["N", 0.0, 0.0, 0.1817], ["N", 0.1667, 0.3333, 0.1817], ["N", 0.3333, 0.6667, 0.1817], ["N", 0.3333, 0.1667, 0.1817], ["N", 0.5, 0.5, 0.1817], ["N", 0.6667, 0.8333, 0.1817], ["N", 0.5, 0.0, 0.1817], ["N", 0.6667, 0.3333, 0.1817], ["N", 0.8333, 0.6667, 0.1817], ["N", 0.8333, 0.1667, 0.1817], ["Ga", 0.0, 0.5, 0.2239], ["Ga", 0.1667, 0.8333, 0.2239], ["Ga", 0.0, 0.0, 0.2239], ["Ga", 0.1667, 0.3333, 0.2239], ["Ga", 0.3333, 0.6667, 0.2239], ["Ga", 0.3333, 0.1667, 0.2239], ["Ga", 0.5, 0.5, 0.2239], ["Ga", 0.6667, 0.8333, 0.2239], ["Ga", 0.5, 0.0, 0.2239], ["Ga", 0.6667, 0.3333, 0.2239], ["Ga", 0.8333, 0.6667, 0.2239], ["Ga", 0.8333, 0.1667, 0.2239], ["N", 0.1667, 0.6667, 0.2377], ["N", 0.3333, 1.0, 0.2377], ["N", 0.1667, 0.1667, 0.2377], ["N", 0.3333, 0.5, 0.2377], ["N", 0.5, 0.8333, 0.2377], ["N", 0.5, 0.3333, 0.2377], ["N", 0.6667, 0.6667, 0.2377], ["N", 0.8333, 1.0, 0.2377], ["N", 0.6667, 0.1667, 0.2377], ["N", 0.8333, 0.5, 0.2377], ["N", 0.0, 0.8333, 0.2377], ["N", 1.0, 0.3333, 0.2377], ["H", 0.3333, 1.0, 0.2597], ["H", 0.1667, 0.1667, 0.2597], ["H", 0.3333, 0.5, 0.2597], ["H", 0.5, 0.8333, 0.2597], ["H", 0.6667, 0.6667, 0.2597], ["H", 0.6667, 0.1667, 0.2597], ["H", 0.8333, 0.5, 0.2597], ["H", 0.0, 0.8333, 0.2597], ["H", 1.0, 0.3333, 0.2597], ["O", 0.3483, 0.3115, 0.7171], ["Y", 0.5592, 0.88, 0.8152], ["Y", 0.1386, 0.9495, 0.9273], ["O", 0.9067, 0.3951, 0.7081], ["Y", 0.5057, 0.8766, 0.9438], ["O", 0.6098, 0.4246, 0.822], ["O", 0.1319, 0.2839, 0.9618], ["Y", 0.969, 0.0576, 0.7914], ["O", 0.409, 0.8014, 0.693], ["O", 0.6195, 0.1045, 0.707], ["O", 0.0851, 0.1676, 0.8384], ["O", 0.0672, 0.924, 0.7004], ["B", 0.1414, 0.3097, 0.8319], ["N", 0.0324, 0.0267, 0.9606], ["Y", 0.29, 0.186, 0.8582], ["N", 0.4258, 0.5864, 0.6922], ["O", 0.8543, 0.4458, 0.7745], ["Y", 0.6733, 0.4284, 0.8742], ["Y", 0.3253, 0.857, 0.8672], ["O", 0.0062, 0.5084, 0.6475], ["O", 0.1006, 0.509, 0.7687], ["O", 0.7331, 0.9476, 0.7812], ["Y", 0.3926, 0.3519, 0.794], ["Y", 0.7137, 0.6662, 0.9286], ["O", 0.9637, 0.8755, 0.814], ["N", 0.8829, 0.6392, 0.8556], ["Y", 0.3216, 0.3611, 0.6723], ["Y", 0.7314, 0.8322, 0.741], ["O", 0.3425, 0.1834, 0.6483], ["O", 0.0906, 0.223, 0.6951], ["N", 0.6001, 0.0714, 0.7728], ["Y", 0.5713, 0.2023, 0.8084], ["Y", 0.1683, 0.8963, 0.8011], ["O", 0.9553, 0.4138, 0.9069], ["O", 0.1494, 0.51, 0.7037], ["O", 0.495, 0.0321, 0.6452], ["Y", 0.6318, 0.9789, 0.67], ["O", 0.6494, 0.6687, 0.8844], ["O", 0.9616, 0.4784, 0.9617], ["O", 0.7439, 0.6585, 0.7637], ["O", 0.8182, 0.6725, 0.6449], ["B", 0.7286, 0.0691, 0.7712], ["N", 0.2492, 0.4774, 0.9023], ["O", 0.6993, 0.3476, 0.6461], ["O", 0.2458, 0.9388, 0.7568], ["N", 0.7337, 0.1123, 0.959], ["O", 0.3513, 0.0491, 0.703], ["Y", 0.1966, 0.3855, 0.7395], ["B", 0.9964, 0.5391, 0.7732], ["O", 0.0553, 0.9885, 0.6418], ["Y", 0.2152, 0.9583, 0.6654], ["O", 0.331, 0.6507, 0.9569], ["N", 0.399, 0.5166, 0.7629], ["Y", 0.0431, 0.3236, 0.8834], ["Y", 0.5311, 0.2074, 0.6762], ["Y", 0.5646, 0.4777, 0.7336], ["O", 0.8792, 0.1103, 0.8945], ["O", 0.0958, 0.7026, 0.8897], ["Y", 0.4231, 0.5523, 0.8697], ["Y", 0.9506, 0.012, 0.678], ["O", 0.4954, 0.9013, 0.8992], ["Y", 0.2492, 0.637, 0.6639], ["B", 0.4321, 0.6595, 0.7614], ["N", 0.7703, 0.263, 0.8354], ["Y", 0.6405, 0.6765, 0.6686], ["N", 0.588, 0.0994, 0.9608], ["B", 0.903, 0.3111, 0.8311], ["B", 0.1524, 0.1643, 0.9594], ["O", 0.238, 0.0011, 0.8833], ["Y", 0.9626, 0.7537, 0.7352], ["Y", 0.8581, 0.0228, 0.9367], ["O", 0.7468, 0.5011, 0.9188], ["O", 0.7299, 0.9314, 0.8445], ["Y", 0.1266, 0.5871, 0.9309], ["O", 0.1893, 0.4105, 0.6439], ["N", 0.2904, 0.1873, 0.9541], ["O", 0.8524, 0.1699, 0.76], ["O", 0.6781, 0.8267, 0.9558], ["N", 0.4909, 0.7536, 0.7367], ["O", 0.3377, 0.135, 0.8156], ["Y", 0.233, 0.5874, 0.8134], ["O", 0.6012, 0.8071, 0.6404], ["O", 0.2097, 0.7906, 0.6412], ["Y", 0.8453, 0.8449, 0.864], ["O", 0.4489, 0.365, 0.8806], ["O", 0.4072, 0.7241, 0.7848], ["O", 0.5468, 0.3165, 0.7653], ["O", 0.9107, 0.8636, 0.9112], ["O", 0.5003, 0.0132, 0.8396], ["O", 0.9667, 0.9476, 0.7512], ["Y", 0.8307, 0.5275, 0.6747], ["Y", 0.6784, 0.0792, 0.8731], ["N", 0.8447, 0.1203, 0.6488], ["O", 0.7396, 0.8897, 0.6954], ["Y", 0.7227, 0.2758, 0.7409], ["O", 0.1767, 0.811, 0.9544], ["O", 0.658, 0.2418, 0.8934], ["N", 0.2876, 0.4046, 0.8315], ["O", 0.2015, 0.7615, 0.8275], ["O", 0.4035, 0.7129, 0.8453], ["O", 0.0353, 0.6431, 0.7057], ["Y", 0.8081, 0.5975, 0.8032], ["B", 0.0322, 0.5192, 0.7088], ["O", 0.6535, 0.3793, 0.7056], ["Y", 0.9839, 0.3164, 0.6697], ["Y", 0.2096, 0.0894, 0.7325], ["Y", 0.4328, 0.9449, 0.7346], ["O", 0.1771, 0.2178, 0.7699], ["O", 0.7652, 0.6598, 0.7071], ["Y", 0.7668, 0.3238, 0.9341], ["Y", 0.3365, 0.4166, 0.9389], ["B", 0.4424, 0.7051, 0.7075], ["N", 0.0435, 0.3653, 0.8302], ["B", 0.9888, 0.6671, 0.8727], ["O", 0.0231, 0.678, 0.7774], ["O", 0.5383, 0.526, 0.959], ["O", 0.5028, 0.4846, 0.644]]}, "structure_after_r2scan": {"lattice_angstrom": [[9.567, 5.524, 0.0], [-9.567, 5.524, 0.0], [0.0, 0.0, 46.402]], "sites_fractional": [["Ga", 0.9963, 0.4991, 0.6072], ["Ga", 0.1694, 0.8263, 0.6044], ["Ga", 0.0066, 0.9985, 0.6046], ["Ga", 0.1658, 0.3432, 0.6061], ["Ga", 0.3386, 0.6692, 0.5939], ["Ga", 0.3334, 0.1726, 0.6076], ["Ga", 0.5047, 0.4971, 0.6061], ["Ga", 0.6626, 0.8327, 0.6034], ["Ga", 0.4968, 0.0081, 0.6059], ["Ga", 0.6735, 0.3345, 0.6069], ["Ga", 0.8328, 0.67, 0.6059], ["Ga", 0.831, 0.1556, 0.6091], ["N", 0.1643, 0.6587, 0.59], ["N", 0.3285, 0.0031, 0.5918], ["N", 0.1694, 0.1759, 0.5924], ["N", 0.3383, 0.5001, 0.5906], ["N", 0.4998, 0.8428, 0.5894], ["N", 0.5036, 0.3306, 0.592], ["N", 0.665, 0.6661, 0.5908], ["N", 0.836, 0.9952, 0.5914], ["N", 0.6706, 0.1668, 0.5921], ["N", 0.8351, 0.5037, 0.5919], ["N", 0.0035, 0.8295, 0.5909], ["N", 0.9946, 0.3313, 0.5927], ["Ga", 0.1631, 0.6652, 0.5476], ["Ga", 0.333, 0.0013, 0.5495], ["Ga", 0.1677, 0.1681, 0.5497], ["Ga", 0.334, 0.4967, 0.5478], ["Ga", 0.5027, 0.8378, 0.5473], ["Ga", 0.5007, 0.3321, 0.5497], ["Ga", 0.6667, 0.6662, 0.549], ["Ga", 0.8344, 0.0006, 0.5493], ["Ga", 0.6683, 0.1675, 0.5499], ["Ga", 0.8332, 0.5004, 0.5496], ["Ga", 0.9997, 0.8324, 0.549], ["Ga", 0.9981, 0.3325, 0.5501], ["N", 0.0, 0.5, 0.5349], ["N", 0.1667, 0.8333, 0.5349], ["N", 0.0, 0.0, 0.5349], ["N", 0.1667, 0.3333, 0.5349], ["N", 0.3333, 0.6667, 0.5349], ["N", 0.3333, 0.1667, 0.5349], ["N", 0.5, 0.5, 0.5349], ["N", 0.6667, 0.8333, 0.5349], ["N", 0.5, 0.0, 0.5349], ["N", 0.6667, 0.3333, 0.5349], ["N", 0.8333, 0.6667, 0.5349], ["N", 0.8333, 0.1667, 0.5349], ["Ga", 0.0, 0.5, 0.4927], ["Ga", 0.1667, 0.8333, 0.4927], ["Ga", 0.0, 0.0, 0.4927], ["Ga", 0.1667, 0.3333, 0.4927], ["Ga", 0.3333, 0.6667, 0.4927], ["Ga", 0.3333, 0.1667, 0.4927], ["Ga", 0.5, 0.5, 0.4927], ["Ga", 0.6667, 0.8333, 0.4927], ["Ga", 0.5, 0.0, 0.4927], ["Ga", 0.6667, 0.3333, 0.4927], ["Ga", 0.8333, 0.6667, 0.4927], ["Ga", 0.8333, 0.1667, 0.4927], ["N", 0.1667, 0.6667, 0.4789], ["N", 0.3333, 1.0, 0.4789], ["N", 0.1667, 0.1667, 0.4789], ["N", 0.3333, 0.5, 0.4789], ["N", 0.5, 0.8333, 0.4789], ["N", 0.5, 0.3333, 0.4789], ["N", 0.6667, 0.6667, 0.4789], ["N", 0.8333, 1.0, 0.4789], ["N", 0.6667, 0.1667, 0.4789], ["N", 0.8333, 0.5, 0.4789], ["N", 0.0, 0.8333, 0.4789], ["N", 1.0, 0.3333, 0.4789], ["Ga", 0.1667, 0.6667, 0.4368], ["Ga", 0.3333, 1.0, 0.4368], ["Ga", 0.1667, 0.1667, 0.4368], ["Ga", 0.3333, 0.5, 0.4368], ["Ga", 0.5, 0.8333, 0.4368], ["Ga", 0.5, 0.3333, 0.4368], ["Ga", 0.6667, 0.6667, 0.4368], ["Ga", 0.8333, 1.0, 0.4368], ["Ga", 0.6667, 0.1667, 0.4368], ["Ga", 0.8333, 0.5, 0.4368], ["Ga", 0.0, 0.8333, 0.4368], ["Ga", 1.0, 0.3333, 0.4368], ["N", 0.0, 0.5, 0.423], ["N", 0.1667, 0.8333, 0.423], ["N", 0.0, 0.0, 0.423], ["N", 0.1667, 0.3333, 0.423], ["N", 0.3333, 0.6667, 0.423], ["N", 0.3333, 0.1667, 0.423], ["N", 0.5, 0.5, 0.423], ["N", 0.6667, 0.8333, 0.423], ["N", 0.5, 0.0, 0.423], ["N", 0.6667, 0.3333, 0.423], ["N", 0.8333, 0.6667, 0.423], ["N", 0.8333, 0.1667, 0.423], ["Ga", 0.0, 0.5, 0.3808], ["Ga", 0.1667, 0.8333, 0.3808], ["Ga", 0.0, 0.0, 0.3808], ["Ga", 0.1667, 0.3333, 0.3808], ["Ga", 0.3333, 0.6667, 0.3808], ["Ga", 0.3333, 0.1667, 0.3808], ["Ga", 0.5, 0.5, 0.3808], ["Ga", 0.6667, 0.8333, 0.3808], ["Ga", 0.5, 0.0, 0.3808], ["Ga", 0.6667, 0.3333, 0.3808], ["Ga", 0.8333, 0.6667, 0.3808], ["Ga", 0.8333, 0.1667, 0.3808], ["N", 0.1667, 0.6667, 0.367], ["N", 0.3333, 1.0, 0.367], ["N", 0.1667, 0.1667, 0.367], ["N", 0.3333, 0.5, 0.367], ["N", 0.5, 0.8333, 0.367], ["N", 0.5, 0.3333, 0.367], ["N", 0.6667, 0.6667, 0.367], ["N", 0.8333, 1.0, 0.367], ["N", 0.6667, 0.1667, 0.367], ["N", 0.8333, 0.5, 0.367], ["N", 0.0, 0.8333, 0.367], ["N", 1.0, 0.3333, 0.367], ["H", 0.3333, 1.0, 0.345], ["H", 0.1667, 0.1667, 0.345], ["H", 0.3333, 0.5, 0.345], ["H", 0.5, 0.8333, 0.345], ["H", 0.6667, 0.6667, 0.345], ["H", 0.6667, 0.1667, 0.345], ["H", 0.8333, 0.5, 0.345], ["H", 0.0, 0.8333, 0.345], ["H", 1.0, 0.3333, 0.345], ["Ga", 0.9936, 0.4934, 0.0], ["Ga", 0.1659, 0.8289, 0.9963], ["Ga", 0.0023, 0.9993, 0.0008], ["Ga", 0.164, 0.3319, 0.0014], ["Ga", 0.3331, 0.67, 0.9984], ["Ga", 0.3304, 0.166, 0.9961], ["Ga", 0.5038, 0.5062, 0.9987], ["Ga", 0.6689, 0.8313, 0.9988], ["Ga", 0.5089, 0.0199, 0.9998], ["Ga", 0.666, 0.3326, 0.0051], ["Ga", 0.8367, 0.6709, 0.9928], ["Ga", 0.822, 0.1602, 0.9987], ["N", 0.1641, 0.6637, 0.0127], ["N", 0.3324, 0.0012, 0.0115], ["N", 0.1699, 0.1686, 0.0149], ["N", 0.333, 0.5022, 0.0125], ["N", 0.5033, 0.8413, 0.0112], ["N", 0.4965, 0.3327, 0.012], ["N", 0.6657, 0.6683, 0.0137], ["N", 0.8327, 0.9984, 0.0132], ["N", 0.6711, 0.1727, 0.0174], ["N", 0.8316, 0.5013, 0.0135], ["N", 0.0048, 0.8336, 0.0128], ["N", 0.9943, 0.3261, 0.0133], ["Ga", 0.1664, 0.667, 0.055], ["Ga", 0.3318, 0.9997, 0.0546], ["Ga", 0.1671, 0.1663, 0.0561], ["Ga", 0.3336, 0.5009, 0.0552], ["Ga", 0.5012, 0.8347, 0.0546], ["Ga", 0.4973, 0.333, 0.0556], ["Ga", 0.668, 0.6674, 0.0551], ["Ga", 0.8332, 0.9995, 0.0555], ["Ga", 0.6677, 0.1664, 0.0579], ["Ga", 0.8344, 0.5027, 0.0557], ["Ga", 0.0001, 0.8322, 0.0547], ["Ga", 0.9987, 0.332, 0.0555], ["N", 0.0, 0.5, 0.0698], ["N", 0.1667, 0.8333, 0.0698], ["N", 0.0, 0.0, 0.0698], ["N", 0.1667, 0.3333, 0.0698], ["N", 0.3333, 0.6667, 0.0698], ["N", 0.3333, 0.1667, 0.0698], ["N", 0.5, 0.5, 0.0698], ["N", 0.6667, 0.8333, 0.0698], ["N", 0.5, 0.0, 0.0698], ["N", 0.6667, 0.3333, 0.0698], ["N", 0.8333, 0.6667, 0.0698], ["N", 0.8333, 0.1667, 0.0698], ["Ga", 0.0, 0.5, 0.1119], ["Ga", 0.1667, 0.8333, 0.1119], ["Ga", 0.0, 0.0, 0.1119], ["Ga", 0.1667, 0.3333, 0.1119], ["Ga", 0.3333, 0.6667, 0.1119], ["Ga", 0.3333, 0.1667, 0.1119], ["Ga", 0.5, 0.5, 0.1119], ["Ga", 0.6667, 0.8333, 0.1119], ["Ga", 0.5, 0.0, 0.1119], ["Ga", 0.6667, 0.3333, 0.1119], ["Ga", 0.8333, 0.6667, 0.1119], ["Ga", 0.8333, 0.1667, 0.1119], ["N", 0.1667, 0.6667, 0.1257], ["N", 0.3333, 1.0, 0.1257], ["N", 0.1667, 0.1667, 0.1257], ["N", 0.3333, 0.5, 0.1257], ["N", 0.5, 0.8333, 0.1257], ["N", 0.5, 0.3333, 0.1257], ["N", 0.6667, 0.6667, 0.1257], ["N", 0.8333, 1.0, 0.1257], ["N", 0.6667, 0.1667, 0.1257], ["N", 0.8333, 0.5, 0.1257], ["N", 0.0, 0.8333, 0.1257], ["N", 1.0, 0.3333, 0.1257], ["Ga", 0.1667, 0.6667, 0.1679], ["Ga", 0.3333, 1.0, 0.1679], ["Ga", 0.1667, 0.1667, 0.1679], ["Ga", 0.3333, 0.5, 0.1679], ["Ga", 0.5, 0.8333, 0.1679], ["Ga", 0.5, 0.3333, 0.1679], ["Ga", 0.6667, 0.6667, 0.1679], ["Ga", 0.8333, 1.0, 0.1679], ["Ga", 0.6667, 0.1667, 0.1679], ["Ga", 0.8333, 0.5, 0.1679], ["Ga", 0.0, 0.8333, 0.1679], ["Ga", 1.0, 0.3333, 0.1679], ["N", 0.0, 0.5, 0.1817], ["N", 0.1667, 0.8333, 0.1817], ["N", 0.0, 0.0, 0.1817], ["N", 0.1667, 0.3333, 0.1817], ["N", 0.3333, 0.6667, 0.1817], ["N", 0.3333, 0.1667, 0.1817], ["N", 0.5, 0.5, 0.1817], ["N", 0.6667, 0.8333, 0.1817], ["N", 0.5, 0.0, 0.1817], ["N", 0.6667, 0.3333, 0.1817], ["N", 0.8333, 0.6667, 0.1817], ["N", 0.8333, 0.1667, 0.1817], ["Ga", 0.0, 0.5, 0.2239], ["Ga", 0.1667, 0.8333, 0.2239], ["Ga", 0.0, 0.0, 0.2239], ["Ga", 0.1667, 0.3333, 0.2239], ["Ga", 0.3333, 0.6667, 0.2239], ["Ga", 0.3333, 0.1667, 0.2239], ["Ga", 0.5, 0.5, 0.2239], ["Ga", 0.6667, 0.8333, 0.2239], ["Ga", 0.5, 0.0, 0.2239], ["Ga", 0.6667, 0.3333, 0.2239], ["Ga", 0.8333, 0.6667, 0.2239], ["Ga", 0.8333, 0.1667, 0.2239], ["N", 0.1667, 0.6667, 0.2377], ["N", 0.3333, 1.0, 0.2377], ["N", 0.1667, 0.1667, 0.2377], ["N", 0.3333, 0.5, 0.2377], ["N", 0.5, 0.8333, 0.2377], ["N", 0.5, 0.3333, 0.2377], ["N", 0.6667, 0.6667, 0.2377], ["N", 0.8333, 1.0, 0.2377], ["N", 0.6667, 0.1667, 0.2377], ["N", 0.8333, 0.5, 0.2377], ["N", 0.0, 0.8333, 0.2377], ["N", 1.0, 0.3333, 0.2377], ["H", 0.3333, 1.0, 0.2597], ["H", 0.1667, 0.1667, 0.2597], ["H", 0.3333, 0.5, 0.2597], ["H", 0.5, 0.8333, 0.2597], ["H", 0.6667, 0.6667, 0.2597], ["H", 0.6667, 0.1667, 0.2597], ["H", 0.8333, 0.5, 0.2597], ["H", 0.0, 0.8333, 0.2597], ["H", 1.0, 0.3333, 0.2597], ["O", 0.3227, 0.3238, 0.7214], ["Y", 0.5589, 0.888, 0.8126], ["Y", 0.1308, 0.9441, 0.928], ["O", 0.895, 0.4125, 0.7083], ["Y", 0.511, 0.8864, 0.9429], ["O", 0.6015, 0.4159, 0.8253], ["O", 0.1641, 0.2979, 0.9609], ["Y", 0.9524, 0.0388, 0.7981], ["O", 0.3998, 0.803, 0.6969], ["O", 0.6111, 0.1121, 0.7059], ["O", 0.0811, 0.1641, 0.8397], ["O", 0.0586, 0.9353, 0.7021], ["B", 0.1408, 0.3074, 0.8331], ["N", 0.0295, 0.0375, 0.9603], ["Y", 0.2859, 0.1831, 0.8581], ["N", 0.4153, 0.5928, 0.6888], ["O", 0.83, 0.4428, 0.7761], ["Y", 0.662, 0.4357, 0.877], ["Y", 0.3231, 0.8579, 0.8661], ["O", 0.0013, 0.5118, 0.648], ["O", 0.0746, 0.5024, 0.7699], ["O", 0.7394, 0.9712, 0.7792], ["Y", 0.3705, 0.3429, 0.7938], ["Y", 0.7155, 0.6618, 0.9344], ["O", 0.9529, 0.8604, 0.8179], ["N", 0.8773, 0.6298, 0.858], ["Y", 0.3114, 0.3653, 0.6745], ["Y", 0.7349, 0.838, 0.7416], ["O", 0.333, 0.1829, 0.6489], ["O", 0.0702, 0.2216, 0.6967], ["N", 0.5976, 0.0828, 0.7705], ["Y", 0.568, 0.206, 0.808], ["Y", 0.1589, 0.8873, 0.8013], ["O", 0.9586, 0.4407, 0.9043], ["O", 0.1369, 0.5046, 0.7061], ["O", 0.4904, 0.0323, 0.6451], ["Y", 0.6221, 0.9785, 0.671], ["O", 0.6437, 0.6504, 0.8848], ["O", 0.972, 0.4664, 0.9611], ["O", 0.7079, 0.6542, 0.7682], ["O", 0.8135, 0.6758, 0.6453], ["B", 0.7309, 0.0882, 0.7675], ["N", 0.2506, 0.4821, 0.9033], ["O", 0.6994, 0.3491, 0.6465], ["O", 0.2312, 0.9309, 0.7562], ["N", 0.7308, 0.1142, 0.9595], ["O", 0.3444, 0.0605, 0.7045], ["Y", 0.1481, 0.3649, 0.7437], ["B", 0.9725, 0.534, 0.7743], ["O", 0.0477, 0.9866, 0.6424], ["Y", 0.2058, 0.9605, 0.6674], ["O", 0.337, 0.6885, 0.9587], ["N", 0.3523, 0.5158, 0.769], ["Y", 0.0427, 0.3399, 0.8835], ["Y", 0.5234, 0.2106, 0.6753], ["Y", 0.545, 0.4902, 0.7354], ["O", 0.8721, 0.1335, 0.8969], ["O", 0.1005, 0.7145, 0.8903], ["Y", 0.4195, 0.5573, 0.8699], ["Y", 0.9405, 0.016, 0.6773], ["O", 0.4968, 0.9027, 0.8969], ["Y", 0.2356, 0.6395, 0.667], ["B", 0.412, 0.6609, 0.7615], ["N", 0.77, 0.2302, 0.8289], ["Y", 0.6353, 0.6778, 0.6694], ["N", 0.5896, 0.1055, 0.9616], ["B", 0.9053, 0.2983, 0.8278], ["B", 0.1589, 0.1663, 0.9594], ["O", 0.2382, 0.0025, 0.8831], ["Y", 0.9694, 0.762, 0.7352], ["Y", 0.8526, 0.0215, 0.9366], ["O", 0.7097, 0.4748, 0.9226], ["O", 0.7334, 0.9265, 0.8419], ["Y", 0.137, 0.5952, 0.9321], ["O", 0.1773, 0.4053, 0.6452], ["N", 0.2886, 0.1662, 0.9545], ["O", 0.8462, 0.1889, 0.7538], ["O", 0.6737, 0.8286, 0.9564], ["N", 0.4987, 0.7306, 0.7362], ["O", 0.3278, 0.1289, 0.8152], ["Y", 0.239, 0.583, 0.8099], ["O", 0.6052, 0.8119, 0.6409], ["O", 0.205, 0.7959, 0.6425], ["Y", 0.8328, 0.8249, 0.8653], ["O", 0.4296, 0.3564, 0.8857], ["O", 0.3921, 0.7533, 0.7793], ["O", 0.5298, 0.323, 0.7655], ["O", 0.9014, 0.8671, 0.9107], ["O", 0.4952, 0.0123, 0.838], ["O", 0.9646, 0.9371, 0.7566], ["Y", 0.8208, 0.5297, 0.6754], ["Y", 0.6797, 0.0802, 0.871], ["N", 0.8356, 0.1225, 0.6493], ["O", 0.7334, 0.8922, 0.6959], ["Y", 0.7049, 0.2845, 0.7397], ["O", 0.1659, 0.8114, 0.9555], ["O", 0.6631, 0.2466, 0.8895], ["N", 0.2873, 0.3985, 0.8339], ["O", 0.2006, 0.757, 0.8265], ["O", 0.4096, 0.712, 0.8414], ["O", 0.045, 0.658, 0.7034], ["Y", 0.7914, 0.5962, 0.8044], ["B", 0.0275, 0.5285, 0.7087], ["O", 0.6292, 0.389, 0.7048], ["Y", 0.9695, 0.3177, 0.6707], ["Y", 0.2003, 0.0942, 0.7346], ["Y", 0.424, 0.9466, 0.736], ["O", 0.1549, 0.2084, 0.7735], ["O", 0.7648, 0.6692, 0.71], ["Y", 0.7741, 0.3218, 0.9322], ["Y", 0.3595, 0.381, 0.931], ["B", 0.4379, 0.7021, 0.7076], ["N", 0.0478, 0.3671, 0.8303], ["B", 0.9885, 0.6632, 0.8741], ["O", 0.0029, 0.6739, 0.778], ["O", 0.5168, 0.5234, 0.9588], ["O", 0.4984, 0.4811, 0.6453]]}, "definitions": "The barrier for holes is the channel's valence edge less the insulator's, and that for electrons is the insulator's conduction edge less the channel's. By our own rule, the glass's valence edge passes over one filled level for every 20 anions, which in oxides usually puts it 0.2 to 0.7 eV under the highest, and with nitrogen can put it further. Its conduction edge passes over up to as many empty levels that are spread over fewer than ten atoms.", "run_times": ["r²SCAN and HSE06 on the channel's crystal (4 atoms): 11 s on 16 vCPUs (Intel Xeon).", "melt, quench and vibrations of the glass with PET-MAD, 6 runs (104 atoms): 889 to 1,071 s each on 4 vCPUs (Intel Xeon).", "r²SCAN relaxation of the glass in the DFT code, 6 runs (104 atoms): 426 to 1,480 s each on 16 vCPUs (Intel Xeon).", "levels of the glass in the DFT code, once with HSE06 and twice with dielectric-dependent PBE0, 6 runs (104 atoms): 268 to 472 s each on 16 vCPUs (Intel Xeon).", "melt and quench of the insulator on the channel with PET-MAD, 10 runs (285 atoms): 493 to 1,374 s each on 16 vCPUs (AMD EPYC, Intel Xeon).", "r²SCAN relaxation of the stack in the DFT code, 10 runs (375 atoms): 441 to 1,314 s each on 16 vCPUs (Intel Xeon)."]}